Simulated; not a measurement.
{"formula": "LaCu2", "space_group": "P6/mmm", "property": "relaxed structure and ground state", "method": {"name": "PBEsol", "program": "dft", "in_general": "The crystal is relaxed with density functional theory in a plane-wave PAW code, using PBEsol, a GGA functional, with spin. DFT starts from a learned potential's guess (PET-MAD or PET-OMat) where that lies near the starting structure, and from the starting structure too where the guess goes far. A few collinear magnetic orders are tried wherever a moment survives, and the relaxation keeps the starting symmetry unless such an order lowers it. All this is at 0 K, for perfectly ordered crystals, without zero-point energy, spin–orbit coupling, a Hubbard U or long-range dispersion forces."}, "values": {"volume_Å3_per_atom": 19.81, "density_g_per_cm3": 7.43, "formation_energy_eV_per_atom": -0.164, "band_gap_eV": 0.0, "magnetic_order": "none"}, "structure": {"cell": {"a": 4.268, "c": 3.768}, "sites": [["La", "1a", 0, 0, 0], ["Cu", "2d", "1/3", "2/3", 0.5]], "relaxed_in": "PBEsol", "starting_structure": "a measured one from the Crystallography Open Database", "before_relaxation": {"space_group": "P6/mmm", "cell": {"a": 4.345, "c": 3.819}, "sites": [["La", "1a", 0, 0, 0], ["Cu", "2d", "1/3", "2/3", 0.5]]}}, "measured": ["Measured at an unlisted temperature: a = 4.345 Å and c = 3.819 Å (Cirafici and Palenzona, Journal of the Less-Common Metals 53, 199, 1977; COD 1524225). The relaxed volume is 4.8% smaller."], "notes_on_the_results": {"notes": ["Relaxed LaCu₂: space group P6/mmm, 3 atoms in the primitive cell, 19.81 Å³ per atom, 7.43 g/cm³", "Neighbours: La has 12 Cu at 3.10 Å and 2 La at 3.77 Å. Cu has 3 Cu at 2.46 Å and 6 La at 3.10 Å.", "Formation energy: −0.164 eV per atom, from double hcp La (space group P6_3/mmc) and fcc Cu (space group Fm-3m).", "Magnetism: no moments. No lower state came from starting with parallel or opposed spins.", "Band gap (PBEsol): none, so it is a metal. The density of states at the Fermi level, averaged over about 0.1 eV, is 0.59 per eV per atom."]}, "run_times": {"this_calculation": ["PBEsol single point, 9 runs: from 4 s (3 atoms, 640 k-points, light settings) to 35 s (6 atoms, 320 k-points, spin-polarised, light settings) on 4 vCPUs (Intel Xeon), summing to 2.2 min.", "PBEsol relaxation, 2 runs (3 atoms): 27 s (810 k-points, 6 steps) and 62 s (4,608 k-points, 4 steps) on 4 vCPUs (Intel Xeon).", "PBEsol single point with band energies (3 atoms, 891 k-points, bands at 263 k-points): 10 s on 4 vCPUs (Intel Xeon).", "Together these used 15 vCPU-minutes."]}}